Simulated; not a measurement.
{"formula": "MgZnAl2", "space_group": "Pnma", "property": "Bader charges", "method": {"name": "r²SCAN, with Bader's analysis of the density", "program": "our DFT code", "known_error": "In our tests on over 100 crystals, our DFT code's and VASP's mean charges of an element differed by 0.01 e in the median, and by about 0.3 e at most, in perchlorates, where our DFT code's match a calculation with all the electrons."}, "notes": ["Sites are numbered by element in the order of the structure's list, and are given only where an element's atoms differ by 0.05 e or more.", "A Bader charge is not an oxidation state: in a salt it's usually smaller, and in an alloy it also counts how the atoms share the space.", "Our own script averages the atoms' charges, and gives any maximum of the density on a bond between two like atoms of a non-metal or metalloid to those atoms.", "Electrons between the atoms, as in an electride, count as an atom's unless the density has a maximum there."], "structure": {"cell": {"a": 14.757, "b": 7.538, "c": 5.041}, "sites": [["Mg", "4c", 0.1119, 0.25, 0.2397], ["Mg", "4c", 0.3564, 0.25, 0.9574], ["Zn", "4c", 0.1777, 0.25, 0.7327], ["Zn", "4c", 0.4317, 0.25, 0.4583], ["Al", "8d", 0.0327, 0.0525, 0.7415], ["Al", "8d", 0.2148, 0.5523, 0.9494]], "relaxed_in": "r²SCAN", "starting_structure": "a calculated one from the Alexandria database"}, "values": {"mean_charges_e": {"Mg": 1.55, "Zn": -2.2, "Al": 0.33}, "charges_of_unlike_sites_e": {"Zn1": -2.09, "Zn2": -2.32, "Al1": 0.44, "Al2": 0.22}, "mean_basin_volumes_Å3": {"Mg": 6.8, "Zn": 27.4, "Al": 18.0}}, "ground_state": {"method": "r²SCAN", "program": "our DFT code", "energy_above_hull_meV_per_atom": 67, "magnetic_order": "none"}, "run_times": {"this_property": ["Our DFT code, r²SCAN single point with Bader charges (32 atoms, 180 k-points): 27 s on 16 vCPUs (AMD EPYC)."]}}